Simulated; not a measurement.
{"formula": "Pd4CuAl3", "space_group": "P4/mmm", "property": "electric field gradients and quadrupole couplings", "method": {"name": "r²SCAN", "program": "dft", "known_error": "In our tests on 74 crystals, 83 quadrupole couplings of various elements lay typically 10% from the measured ones, and within 25% four times in five, though small ones can be far off."}, "caution": "Some of these results are doubtful; see the notes after them.", "values": {"sites": null}, "structure": {"cell": {"a": 3.039, "c": 12.047}, "sites": [["Pd", "2g", 0, 0, 0.1255], ["Pd", "2g", 0, 0, 0.3728], ["Cu", "1c", 0.5, 0.5, 0], ["Al", "1d", 0.5, 0.5, 0.5], ["Al", "2h", 0.5, 0.5, 0.2428]], "relaxed_in": "r²SCAN", "starting_structure": "a calculated one from the Alexandria database"}, "ground_state": {"method": "r²SCAN", "program": "dft", "energy_above_hull_meV_per_atom": 31, "magnetic_order": "none"}, "notes_on_the_results": {"notes": ["The gradients are for atoms at rest. Vzz is the tensor's principal value of largest size, in 10²¹ V/m², and η its asymmetry. C_Q is the size of eQVzz/h, for ⁶³Cu, which has spin 3/2 and Q = −220 mb (Stone, IAEA, INDC(NDS)-0833, 2021). A site's number counts its element's sites in the structure's order. None is given as a value, since a gradient at Cu didn't settle.", "The gradient at Cu didn't settle, since its Vzz of about +0.33 changes by 0.14 on a coarser mesh of k-points.", "Vzz at other sites: Pd1 −0.03, Pd2 −0.53, Al1 −0.11, Al2 +0.03. Vzz at Pd is unsure, since it changes much with the k-points.", "At another element's site that isn't called unsure, a coarser mesh of k-points may change the gradient by up to a quarter, or by 0.04 × 10²¹ V/m² where it is small."]}, "run_times": {"this_property": ["r²SCAN single point with electric field gradients (8 atoms, 3,610 k-points): 11 s on 16 vCPUs (AMD EPYC).", "r²SCAN single point with electric field gradients (8 atoms, 1,734 k-points): 25 s on 4 vCPUs (AMD EPYC).", "Together these used 4.6 vCPU-minutes."]}}